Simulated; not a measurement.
{"formula": "LuRh3C", "space_group": "Pm-3m", "property": "Seebeck coefficient against doping and temperature", "of": {"carriers": "holes"}, "method": {"name": "Boltzmann equation at a constant relaxation time, on HSE06's bands with spin–orbit coupling, as our own script fitted them to its levels and r²SCAN's", "program": "The DFT code and BoltzTraP2 26.3.1", "known_error": "In our tests on five undoped semimetals at 300 K, it had the wrong sign in two, and missed the measured coefficients by 8 to 79 μV/K, while it gave another, Fe₂VAl, a false gap of about 1 eV. In later tests with the DFT code on ScAs and WSi₂, whose bands overlap by over 1 eV, it had the right signs, and missed their small coefficients by up to 7 μV/K. Our only test on a doped crystal whose bands overlap by over 0.1 eV in r²SCAN was Cu₃SbSe₄, which is really a semiconductor, and there it missed measured coefficients by up to 370 μV/K."}, "notes": ["Each mass is that of one parabolic band with as many holes and the same conductivity or Seebeck coefficient. Those are of the holes alone, and count the undoped crystal's own among them.", "While one sign of carrier conducts, the coefficient depends on how the relaxation time changes with energy, and not on its length. The second set of values has scattering in proportion to the density of states, which in doped crystals missed measurements by more, nearly always falling short, and sometimes had the wrong sign. Among undoped semimetals it had the measured sign in CoSi, NbP, NbAs, TaAs and ScAs, but on r²SCAN's bands not in Fe₂VAl.", "Doping only moves the Fermi level in the static crystal's bands, which is crude at 10²¹ per cm³. Phonon drag and polarons are left out, and whether the crystal can be so doped or so heated isn't calculated."], "caution": "Some of these results are doubtful; see the notes after them.", "values": {"net_doping_per_cm3": [1e+18, 1e+19, 1e+20, 1e+21], "seebeck_coefficient_microvolt_per_K": {"300 K": [-11, -11, -7, 39], "600 K": [-7, -7, 1, 65], "900 K": [8, 9, 18, 79]}, "seebeck_coefficient_with_scattering_by_density_of_states_microvolt_per_K": {"300 K": [55, 57, 81, -52], "600 K": [84, 84, 82, -72], "900 K": [64, 63, 58, -39]}, "conductivity_over_relaxation_time_1e18_per_ohm_m_s": {"300 K": [42, 42, 41, 92], "600 K": [45, 45, 45, 84], "900 K": [51, 51, 51, 79]}, "undoped_seebeck_coefficient_microvolt_per_K": {"300 K": -11, "600 K": -7, "900 K": 8}, "undoped_seebeck_coefficient_with_scattering_by_density_of_states_microvolt_per_K": {"300 K": 54, "600 K": 84, "900 K": 64}, "undoped_conductivity_over_relaxation_time_1e18_per_ohm_m_s": {"300 K": 42, "600 K": 45, "900 K": 51}, "undoped_carriers_of_each_sign_per_cm3": {"300 K": 3.1e+20, "600 K": 3.3e+20, "900 K": 3.9e+20}, "fermi_level_below_the_valence_band_top_eV": {"300 K": [0.41, 0.41, 0.43, 0.7], "600 K": [0.42, 0.43, 0.45, 0.67], "900 K": [0.43, 0.44, 0.46, 0.63]}, "conductivity_mass_in_electron_masses": {"300 K": [0.27, 0.27, 0.27, 0.31], "600 K": [0.27, 0.27, 0.27, 0.34], "900 K": [0.29, 0.29, 0.29, 0.38]}, "seebeck_mass_in_electron_masses": {"300 K": [0.28, 0.28, 0.29, 1.3], "600 K": [0.34, 0.35, 0.37, 1.1], "900 K": [0.48, 0.48, 0.52, 1.1]}, "highest_power_factor_over_relaxation_time_1e10_W_per_m_K2_s": {"300 K": 14, "600 K": 36, "900 K": 49}, "doping_at_that_power_factor_per_cm3": {"300 K": 1e+21, "600 K": 1e+21, "900 K": 1e+21}, "seebeck_coefficient_at_that_power_factor_microvolt_per_K": {"300 K": 39, "600 K": 65, "900 K": 79}, "overlap_of_these_bands_eV": 0.49}, "structure": {"cell": {"a": 4.118}, "sites": [["Lu", "1a", 0, 0, 0], ["Rh", "3c", 0, 0.5, 0.5], ["C", "1b", 0.5, 0.5, 0.5]], "relaxed_in": "r²SCAN", "starting_structure": "a calculated one from the Materials Project"}, "ground_state": {"method": "r²SCAN", "program": "dft", "energy_above_hull_meV_per_atom": 27, "magnetic_order": "none"}, "notes_on_the_results": {"notes": ["The bands are r²SCAN's, corrected by a fit to HSE06's own levels at 76 k-points. Near the edges the fit misses a point that is left out of it by about 7 meV, on average.", "The bands have an overlap of 0.49 eV, against an overlap of 0.51 eV in r²SCAN with spin–orbit coupling. A narrow gap or an overlap can change much with the method, and these results with it. HSE06 was made self-consistent on a thin k-mesh, which can widen a narrow gap by about 0.05 eV.", "Within 0.3 eV of their top, the valence bands have maxima at a point near k = (0.5, 0.5, 0.44) (one valley). Here k is in the reciprocal axes of the conventional cell. Valleys with a barrier of under 15 meV between them count as one.", "BoltzTraP2 interpolated the bands from 371 k-points that symmetry leaves distinct, and misses further points in and around the overlap by about 1 meV.", "If the real crystal has a gap, even HSE06 may leave it too narrow or closed, since the structure was relaxed without one, which can move the bonds that set it.", "The undoped crystal's own electrons and holes change the coefficient by 10 μV/K or more up to 10²⁰ per cm³ at 300 K, up to 10²⁰ at 600 K and up to 10²⁰ at 900 K, and the second set's often at heavier doping and lower temperature too. Those values, of which some even have their sign reversed, hang on the overlap, and on giving electrons and holes the same relaxation time.", "The undoped values hang on the overlap, and the coefficient above all on the assumption that electrons and holes have the same relaxation time. At 300 and 600 K the two sets disagree even in its sign, so the bands alone don't settle it.", "The highest power factor is sought among the dopings of 10¹⁷ to 10²¹ per cm³ that give the coefficient the carriers' own sign, and leave the Fermi level within 0.5 eV of the overlap. At 300, 600 and 900 K it is still rising at one of those limits. At 300, 600 and 900 K its coefficient is under 100 μV/K in size, so the carriers' own conduction of heat would leave a poor thermoelectric."]}, "run_times": {"this_property": ["r²SCAN+SOC single point with band energies, 5 runs (5 atoms, 686 k-points): from 17 s (bands at 8 k-points) to 33 s (bands at 66 k-points) on 4 vCPUs (Intel Xeon), summing to 1.9 min.", "r²SCAN+SOC single point with band energies, 3 runs (5 atoms, 686 k-points): from 5 s to 6 s (both of those: bands at 116 k-points) on 16 vCPUs (AMD EPYC), summing to 17 s.", "Gaussian-process model of a hybrid's correction to the bands, 4 runs: 2 s each on 4 vCPUs (AMD EPYC), summing to 8 s.", "HSE06+SOC single point with band energies, 3 runs (5 atoms, 54 k-points, light settings): from 25 s (bands at 28 k-points) to 41 s (bands at 20 k-points) on 16 vCPUs (Intel Xeon), summing to 95 s.", "BoltzTraP2, band interpolation and Boltzmann transport (5 atoms, 6 bands, 371 irreducible k-points): 27 s on 4 vCPUs (AMD EPYC).", "BoltzTraP2, band interpolation and search for valleys (5 atoms, 6 bands, 371 irreducible k-points): 23 s on 4 vCPUs (AMD EPYC).", "Together these used 42 vCPU-minutes."]}}